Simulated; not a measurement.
{"formula": "Li7NpO6", "space_group": "R3", "property": "refractive index and optical absorption", "method": {"name": "r²SCAN by independent particles, moved to HSE06's gap, without excitons, local fields, phonons or spin–orbit coupling", "program": "dft", "known_error": "In our test on PbTe, whose gap spin–orbit coupling nearly closes, this method falsely made it a solar cell of 28% efficiency."}, "notes": ["Spin–orbit coupling, which is left out, splits a partly filled f shell, and may change the gap and this spectrum markedly.", "The onsets share the error of HSE06's gap. We have no test on such magnets, and in our tests on four magnetic dioxides of actinides HSE06 missed the measured gap by 0.3 eV on average.", "Coordinates of k are in the reciprocal axes of the conventional cell.", "The remaining notes are on the crystal's structure and ground state.", "A partly filled 5f shell has several states in r²SCAN, and a calculation can end in one that is up to 0.1 eV per atom above the lowest, with another gap and another ranking of the magnetic orders.", "The ground state's moments on neptunium are the spins alone, without the orbital moments that spin–orbit coupling brings. The real moments on neptunium, and their order, may be quite different, or they may vanish.", "r²SCAN puts the filled 5f levels of neptunium too high and the empty ones too low, so the real gap may be much wider than r²SCAN's, as it was by 1.5 to 2 eV in our tests of three dioxides.", "With spin–orbit coupling a gap in r²SCAN is usually too narrow, so it needn't be nearer the real one than the gap without.", "r²SCAN can choose the wrong magnetic order, or give one to a crystal that really has none."], "caution": "Some of these results are doubtful; see the notes after them.", "structure": {"cell": {"a": 5.611, "c": 15.504}, "sites": [["Li", "3a", 0, 0, 0], ["Li", "9b", 0.0032, 0.3867, 0.4728], ["Li", "9b", 0.0133, 0.7258, 0.5669], ["Np", "3a", 0, 0, 0.3548], ["O", "9b", 0.0433, 0.6774, 0.1077], ["O", "9b", 0.0461, 0.3429, 0.9353]], "relaxed_in": "r²SCAN", "starting_structure": "a calculated one from the Alexandria database"}, "values": {"refractive_index_at_long_wavelengths": 1.78, "electronic_permittivity": 3.18, "refractive_index_at_589_nm": 1.81, "refractive_index_at_589_nm_by_polarisation": {"across c": 1.8, "along c": 1.84}, "birefringence_at_long_wavelengths": 0.038, "birefringence_at_589_nm": 0.039, "abbe_number": 37, "onset_of_direct_absorption_at_1_per_μm_eV": 3.7, "onset_above_band_gap_eV": 0.39, "onset_of_direct_absorption_at_10_per_μm_eV": 5.73, "direct_absorption_at_589_nm_per_μm": 0, "efficiency_of_an_ideal_solar_cell_0.5_μm_thick_by_direct_absorption_percent": 1.0}, "ground_state": {"method": "r²SCAN", "program": "dft", "energy_above_hull_meV_per_atom": 35, "magnetic_order": "ferromagnetic", "kind_of_order_is_decided_in_this_method": false}, "notes_on_the_results": {"notes": ["Spin–orbit coupling takes much of r²SCAN's gap, so this spectrum, which lacks it, may be far from the real one.", "Every transition is moved up by 2.06 eV, which makes the least direct gap 3.31 eV, as in HSE06. That is also its band gap, to within 0.02 eV.", "The transition across r²SCAN's least direct gap, at a point near k = (0.33, 0.31, 0.44), is forbidden or nearly so: its Kane energy 2|p|²/m is under 0.01 eV. No transition at that point up to 3.0 eV higher has a mean Kane energy of 1 eV.", "Direct absorption that is under 1 per μm, but can still matter in a thick piece, begins at the least direct gap of 3.31 eV.", "The polarisations' onsets lie close together: their spread, from where one reaches 1 per μm to where all do, is 0.01 eV.", "Up to 10 eV, the mean ε₂, smoothed by 0.1 eV, has peaks of 0.20 at 3.8 eV, 2.1 at 6.5 eV, 3.4 at 7.7 eV and 3.4 at 8.2 eV.", "The shift exceeds the gap that it corrects, so the strength of the absorption near the edge is uncertain. Where that absorption is strong, the index is uncertain too, even at long wavelengths. In a magnet one shift for all transitions is crude, and those within an ion's own shell, which colour many such crystals, are missing. With Np, spin–orbit coupling could lower the edge by anything from almost nothing to about 1.2 eV, and no value from this spectrum is corrected for that. If p, d or f levels of Np form a band edge, spin–orbit coupling mixes them, which can brighten a weak or forbidden transition, though not one that parity forbids. r²SCAN misplaces the f levels of Np, so the transitions from or to them are unreliable.", "The remaining notes are on the crystal's structure and ground state.", "The magnetic order is undecided, since the lowest states are too close to rank with confidence."]}, "run_times": {"this_property": ["HSE06 single point with band energies, 2 runs (14 atoms, 4×4×4 k-mesh, bands at 3 k-points, spin-polarised): 61 to 79 s each on 16 vCPUs (Intel Xeon).", "PBEsol+U single point, 2 runs (14 atoms, 25 k-points, spin-polarised): 6 to 8 s each on 4 vCPUs (Intel Xeon).", "PBEsol+U search for the lowest filling of the orbitals (14 atoms, 25 k-points, spin-polarised, light settings): 1.7 min on 4 vCPUs (Intel Xeon).", "r²SCAN single point with independent-particle optics, 2 runs (14 atoms, 392 k-points, spin-polarised): 39 s (1 k-point for the optics, 30 empty bands) and 4.6 min (47 empty bands, k·p interpolation between the k-points) on 16 vCPUs (Intel Xeon).", "Together these used 2.1 vCPU-hours."]}}